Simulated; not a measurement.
{"formula": "Cu2SbBr6", "space_group": "C2/m", "property": "relaxed structure and formation energy", "method": {"name": "r²SCAN+rVV10", "program": "dft", "known_error": "On layered crystals in our tests, it missed measured formation enthalpies by 0.08 eV per atom and volumes by 1.9% on average. Its competing phases and elements may have used any of our builds. Put on one zero, their energies agreed within 0.13 meV per atom in nine of ten, but about one magnetic run in fifty ended in another state."}, "notes": ["The values with spin–orbit coupling rest on a further run, with no atom moved and the spins started along c. All the others leave it out.", "The hull is built from a list of measured and predicted phases of these elements, in the same method. Most of those were relaxed by a learned potential and then loosely by DFT, which in a few left the potential's cell as it was.", "In our tests the cohesive energies of 22 transition metals missed by 0.4 eV per atom on average, and a compound carries its elements' errors in proportion.", "The states at the Fermi level are averaged over about 0.1 eV.", "A label such as Br1 counts that element's sites, in the structure's order.", "The formation energy is relative to fcc Cu, rhombohedral Sb and solid Br₂.", "Our list of phases has no other structure of this formula, so none was compared.", "r²SCAN binds monovalent Cu in halides too weakly against divalent Cu and the metal, by 0.3 to 0.5 eV for each Cu atom in our tests against measurement. So it makes the real CuCl, CuBr and CuI unstable, and halides with less Cu too stable.", "Without a U, r²SCAN+rVV10 can turn an insulating oxide or halide with moments into a metal.", "r²SCAN+rVV10 can give a metal moments that are too large, or that the real one lacks, and can choose the wrong order."], "caution": "Some of these results are doubtful; see the notes after them.", "values": {"formation_energy_eV_per_atom": -0.472, "energy_above_hull_meV_per_atom": 51, "cohesive_energy_eV_per_atom": 2.69, "band_gap_eV": 0.0, "states_at_fermi_level_per_eV_per_atom": 0.44, "unenhanced_sommerfeld_coefficient_mJ_per_K2_per_mol_of_atoms": 1.03, "density_g_per_cm3": 4.61, "volume_Å3_per_atom": 29.12, "magnetic_order": "ferromagnetic", "kind_of_order_is_decided_in_this_method": false, "net_moment_μB_per_formula_unit": 1.0, "formation_energy_with_spin_orbit_eV_per_atom": -0.467, "band_gap_with_spin_orbit_eV": 0.0, "states_at_fermi_level_with_spin_orbit_per_eV_per_atom": 0.45, "dimensions_of_bonding": 2, "is_polar": false, "nearest_neighbours_Å": {"Cu–Br": 2.36, "Sb–Br": 2.8}, "neighbours": {"Cu": "4 Br (1 at 2.36, 2 at 2.43 and 1 at 2.46 Å) [CuBr₄ tetrahedron, angles 102 to 119°]", "Sb": "6 Br (2 at 2.80 and 4 at 2.82 Å) [SbBr₆ octahedron]", "Br1": "1 Cu at 2.36 Å and 1 Sb at 2.80 Å (Cu–Br–Sb 112°)", "Br2": "3 Cu (2 at 2.43 and 1 at 2.46 Å)", "Br3": "2 Sb at 2.82 Å (88° apart)"}, "shortest_distances_of_other_pairs_Å": {"Cu–Cu": 3.08, "Sb–Sb": 3.91}, "lowest_mixture_of_other_formulas": [{"formula": "SbBr3", "space_group": "Pnma", "share_of_atoms": 0.444, "formation_energy_eV_per_atom": -0.663, "structure_is_from": "the Materials Project"}, {"formula": "Cu3Br4", "space_group": "P-43m", "share_of_atoms": 0.389, "formation_energy_eV_per_atom": -0.405, "structure_is_from": "OQMD"}, {"formula": "CuBr2", "space_group": "C2/m", "share_of_atoms": 0.167, "formation_energy_eV_per_atom": -0.422, "structure_is_from": "the Materials Project"}], "energy_above_that_mixture_meV_per_atom": 51}, "structure": {"cell": {"a": 14.796, "b": 3.907, "c": 9.159, "beta": 98.12}, "sites": [["Cu", "4i", 0.1977, 0, 0.3883], ["Sb", "2a", 0, 0, 0], ["Br", "4i", 0.039, 0, 0.3082], ["Br", "4i", 0.2132, 0, 0.6592], ["Br", "4i", 0.3652, 0, 0.0207]], "relaxed_in": "r²SCAN+rVV10", "before_relaxation": {"source": "a calculated one from the Alexandria database", "space_group": "C2/m", "cell": {"a": 15.833, "b": 3.873, "c": 10.445, "beta": 102.87}, "sites": [["Cu", "4i", 0.2027, 0, 0.3412], ["Sb", "2a", 0, 0, 0], ["Br", "4i", 0.0512, 0, 0.281], ["Br", "4i", 0.2092, 0, 0.6435], ["Br", "4i", 0.373, 0, 0.0183]]}}, "notes_on_the_results": {"notes": ["DFT reaches this structure both by itself and after a learned potential has taken the relaxation's first steps. No distortion of lower symmetry was looked for, except any that an order of spins or orbitals brings, so the crystal may be unstable against one.", "The crystal's relaxation moved far from the starting structure.", "Through its 4 Br, Cu shares edges with 2 Cu, and corners with 2 Cu (Cu–Br–Cu 107°) and 1 Sb. Through its 6 Br, Sb shares edges with 2 Sb, and corners with 2 Cu.", "The strongest bonds, judged by their lengths, form layers, and the shortest contact between those is Br–Br at 3.78 Å.", "The magnetic order is undecided, since the lowest states are too close to rank with confidence."]}, "run_times": {"relaxation_and_ground_state": ["The learned potential PET-MAD, first guess at the structure, which DFT may not use (9 atoms): 11 s on 4 vCPUs (Intel Xeon).", "r²SCAN+rVV10 single point, 5 runs (9 atoms): from 9 s (80 k-points, light settings) to 20 s (60 k-points, spin-polarised, light settings) on 4 vCPUs, summing to 66 s.", "r²SCAN+rVV10 single point, 15 runs (spin-polarised, light settings): from 4 s (9 atoms, 144 k-points) to 37 s (36 atoms, 36 k-points) on 16 vCPUs, summing to 2.9 min.", "r²SCAN+rVV10 relaxation, 6 runs (spin-polarised): from 6 s (9 atoms, 60 k-points, 2 steps) to 30 s (9 atoms, 144 k-points, 8 steps) on 16 vCPUs, summing to 2.1 min.", "r²SCAN+rVV10 single point (9 atoms, 80 k-points, spin-polarised, light settings): 26 s on 16 vCPUs (Intel Xeon).", "r²SCAN+rVV10 single point with band energies, 3 runs (9 atoms, 432 k-points, spin-polarised): from 24 s (bands at 36 k-points) to 27 s (bands at 15 k-points) on 16 vCPUs (Intel Xeon), summing to 78 s.", "r²SCAN+rVV10 single point with density of states (9 atoms, 80 k-points, 640-point k-mesh for the density of states, spin-polarised): 11 s on 16 vCPUs (Intel Xeon).", "r²SCAN+rVV10+SOC single point with density of states (9 atoms, 80 k-points, 640-point k-mesh for the density of states): 44 s on 16 vCPUs (Intel Xeon).", "Together these used 2.1 vCPU-hours."]}}